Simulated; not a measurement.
{"formula": "Mg2MnIr5B2", "space_group": "P4/mbm", "property": "Mössbauer parameters", "of": {"nucleus": "193Ir"}, "method": {"name": "r²SCAN", "program": "dft", "known_error": "These runs use the DFT code's usual PAW data, as the ground state did."}, "notes": ["The hyperfine field rests on the calculated magnetic order, leaves out its orbital and dipolar parts, which can be as large, and isn't given as a value. It has hardly been tested at this nucleus, and may be several times off.", "Spin–orbit coupling is left out, which can move the gradients at and beside Ir. In our tests it moved some heavy elements' by next to nothing, and Bi's in Bi₂Se₃ by over half.", "The gradients are those of the magnetic state, whose order, uneven filling of the orbitals or slight distortion can give a site a gradient or an asymmetry that the structure's symmetry forbids.", "Where the asymmetry is near 1, the signs and Vzz's axis say little.", "A range runs over a site's atoms, which the magnetic state makes differ.", "The remaining notes are on the crystal's structure and ground state.", "r²SCAN can give a metal moments that are too large, or that the real one lacks, and can choose the wrong order."], "caution": "Some of these results are doubtful; see the notes after them.", "values": {"sites": {"Ir1": {"isomer_shift_mm_per_s": -0.14, "quadrupole_splitting_mm_per_s": {"from": -1.72, "to": -1.62}, "Vzz_1e21_V_per_m2": {"from": -11.1, "to": -10.5}, "asymmetry": {"from": 0.06, "to": 0.16}, "Vzz_axis": "at right angles to c", "contact_hyperfine_field_T": null}, "Ir2": {"isomer_shift_mm_per_s": {"from": -0.12, "to": -0.1}, "quadrupole_splitting_mm_per_s": {"from": 0.91, "to": 1.17}, "Vzz_1e21_V_per_m2": {"from": 5.31, "to": 7.24}, "asymmetry": {"from": 0.56, "to": 0.84}, "Vzz_axis": "at right angles to c", "contact_hyperfine_field_T": null}}, "mean_isomer_shift_mm_per_s": -0.11}, "structure": {"cell": {"a": 9.415, "c": 2.915}, "sites": [["Mg", "4g", 0.177, 0.677, 0], ["Mn", "2a", 0, 0, 0], ["Ir", "2c", 0, 0.5, 0.5], ["Ir", "8j", 0.0708, 0.2155, 0.5], ["B", "4g", 0.375, 0.875, 0]], "relaxed_in": "r²SCAN", "starting_structure": "a calculated one from the Materials Project"}, "ground_state": {"method": "r²SCAN", "program": "dft", "energy_above_hull_meV_per_atom": 0, "magnetic_order": "antiferromagnetic"}, "notes_on_the_results": {"notes": ["The parameters are for atoms at rest. Velocities are for the γ ray of 73 keV. The splitting has the sign of eQVzz, for the ground level's tabulated quadrupole moment Q of +751 mb (Stone, IAEA, INDC(NDS)-0833, 2021). A site's number counts its element's sites in the structure's order.", "At Ir1 the calculation gives a contact hyperfine field of zero.", "At Ir2, a coarser mesh of k-points changes the quadrupole splitting by 0.17 mm/s.", "At Ir2 the calculation gives a contact hyperfine field of size 0.0 to 23.0 T.", "By Löwdin's projections in the DFT code, Ir1's d orbitals hold 8.04 electrons, and dxy + dx²−y² − (dxz + dyz)/2 − dz² is +0.32, with z along the axis of Vzz; Ir2's d orbitals hold 8.13 electrons, and dxy + dx²−y² − (dxz + dyz)/2 − dz² is −0.33, with z along the axis of Vzz. These counts move charge from anions to cations, so they compare only between sites with like neighbours, and to about 0.03 electron. A positive imbalance makes Vzz more positive, but uneven p orbitals, which aren't counted, often outweigh it.", "The isomer shift is against Ir metal, from the density at the nucleus by a straight line that is fitted to the measured shifts of 7 sites. So few sites make the known error itself unsure, and five of them are complex ions, which we calculated in salts of our own choice."]}, "run_times": {"this_property": ["r²SCAN single point with electric field gradients (80 atoms, 96 k-points, spin-polarised): 3.2 min on 16 vCPUs (Intel Xeon).", "r²SCAN single point with electric field gradients on a coarser k-mesh as a check (80 atoms, 64 k-points, spin-polarised): 9.7 min on 16 vCPUs (Intel Xeon).", "r²SCAN single point (80 atoms, 96 k-points, spin-polarised): 5.1 min on 16 vCPUs (AMD EPYC).", "Together these used 4.8 vCPU-hours."]}}